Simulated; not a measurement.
{"formula": "Cu2BeSnSe4", "space_group": "I-4", "property": "dielectric response", "method": {"name": "r²SCAN perturbation theory, at 0 K", "program": "dft"}, "notes": ["In our tests on crystals that have gaps under 1.5 eV and no Pb or Bi, the electronic permittivity was up to 40% off.", "Our six compounds of Cu had electronic permittivities 15 to 38% too high.", "The indices and the reflectance, at normal incidence, hold well below the gap and above the vibrations, and the polarisability is by Clausius and Mossotti's relation. A single permittivity is a mean over directions, and the single index and the reflectance follow from the mean electronic permittivity. The principal indices are listed lowest first, and the birefringence is their spread.", "Tensors have x along a and y in the plane of a and b, and a Born tensor is that of the atom at its site's listed position, with a row for each direction of the field. An element's sites are numbered in the structure's order.", "The listed frequencies are harmonic, at Γ and transverse, with each degenerate set given once. Stability away from Γ wasn't calculated.", "The static permittivity is for a cell that keeps its shape, so it leaves out any part from a piezoelectric strain.", "The values leave out spin–orbit coupling.", "The remaining notes are on the crystal's structure and ground state.", "r²SCAN puts Cu's and Ag's filled d levels too high, so such a compound's gap is typically 0.6 to 1.1 eV too narrow, and can close."], "caution": "Some of these results are doubtful; see the notes after them.", "values": {"static_permittivity": 13.3, "electronic_permittivity": 11.0, "ionic_permittivity": 2.3, "refractive_index": 3.32, "principal_refractive_indices": [3.318, 3.318, 3.333], "birefringence": 0.015, "reflectance_below_the_gap": 0.289, "electronic_polarisability_Å3_per_formula_unit": 31.7, "static_permittivity_tensor": [[13.1, 0, 0], [0, 13.1, 0], [0, 0, 13.8]], "electronic_permittivity_tensor": [[11.0, 0, 0], [0, 11.0, 0], [0, 0, 11.1]], "born_charges_e": [{"site": "Cu1", "mean": 0.91, "tensor": [[1.0, 0.3, 0], [-0.3, 1.0, 0], [0, 0, 0.73]]}, {"site": "Cu2", "mean": 0.92, "tensor": [[0.79, -0.07, 0], [0.07, 0.79, 0], [0, 0, 1.16]]}, {"site": "Be", "mean": 1.71, "tensor": [[1.66, 0.59, 0], [-0.59, 1.66, 0], [0, 0, 1.82]]}, {"site": "Sn", "mean": 3.02, "tensor": [[2.89, 0.2, 0], [-0.2, 2.89, 0], [0, 0, 3.27]]}, {"site": "Se", "mean": -1.64, "tensor": [[-1.75, -0.21, 0.64], [0.3, -1.43, 0.13], [0.47, 0.37, -1.74]]}], "infrared_active_frequencies_cm-1": [66, 86, 95, 98, 156, 180, 184, 188, 224, 236, 436, 456], "permittivity_that_each_adds": [0.0, 0.06, 0.08, 0.19, 0.34, 0.26, 0.13, 0.08, 0.42, 0.17, 0.21, 0.37], "other_optical_frequencies_cm-1": [176, 179, 195], "highest_polar_longitudinal_frequency_cm-1": 467}, "structure": {"cell": {"a": 5.593, "c": 11.016}, "sites": [["Cu", "2a", 0, 0, 0], ["Cu", "2c", 0, 0.5, 0.25], ["Be", "2b", 0, 0, 0.5], ["Sn", "2d", 0, 0.5, 0.75], ["Se", "8g", 0.224, 0.2507, 0.3871]], "relaxed_in": "r²SCAN", "starting_structure": "a calculated one, made by putting other elements into a structure from the Materials Project or the Crystallography Open Database and relaxing it with the learned potential PET-OMat"}, "ground_state": {"method": "r²SCAN", "program": "dft", "energy_above_hull_meV_per_atom": 18, "magnetic_order": "none"}, "notes_on_the_results": {"notes": ["The k-mesh may be coarse for the vibrations. It wasn't refined further, since a small error in their forces would change the static permittivity by under 4%.", "The least direct gap is only 0.48 eV in r²SCAN, whose gaps are usually too narrow, so the electronic permittivity and the figures that follow from it may be too large. In our tests r²SCAN's ε∞ was 7% above measurement in GaAs, but 29% in Cu₂O, whose band edge has d states.", "Of the 2.30 that the ions add to the mean permittivity, 0.42 comes from the vibration at 224 cm⁻¹ (kinetic energy 61% Se and 39% Sn), 0.37 from that at 456 cm⁻¹ (94% Be) and 0.34 from that at 156 cm⁻¹ (61% Cu and 35% Se). The lowest vibration that adds 0.1 or more is at 98 cm⁻¹ (41% Se, 30% Cu and 27% Sn), and adds 0.19. The polar vibrations' mean frequency, weighted by what each adds and taken over inverse squares, is 179 cm⁻¹. That leaves out those under 95 cm⁻¹, which together add only 0.06.", "The lowest optical vibration's kinetic energy is 52% Cu and 37% Se, and the highest one's 94% Be."], "on_the_method": {"known_error": "In our tests against measurements, in r²SCAN, electronic permittivities over 5, in transition metals' compounds, were typically 16% too high (12 crystals), and static ones under 20 in those compounds were 13% off (10, mostly measured at room temperature)."}}, "run_times": {"this_property": ["r²SCAN DFPT Γ-point phonons, permittivity and Born charges with their ground state (8 atoms, 245 k-points, further k-points of its own for the field's response): 78 s on 16 vCPUs (AMD EPYC)."]}}